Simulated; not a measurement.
{"formula": "K2Te2", "space_group": "P-62m", "property": "band gap", "method": {"name": "HSE06, without phonons or spin–orbit coupling, but for the values that name the coupling", "program": "dft", "known_error": "In our tests on 27 semiconductors to which it gave under 1 eV, HSE06 missed the measured gap by 0.2 eV on average."}, "notes": ["The change that spin–orbit coupling makes to the gap is from HSE06 made self-consistent with it.", "In our tests on 16 gaps under 4 eV, HSE06 with the coupling was 0.2 eV narrower than measured on average, and it can be 1 eV narrower in an ionic crystal.", "The remaining notes are on the crystal's structure and ground state.", "A real form can lie above another if it is made at high pressure or temperature. DFT can also misrank two forms, as r²SCAN puts rutile above anatase, and hcp Co above bcc."], "structure": {"cell": {"a": 9.464, "c": 6.473}, "sites": [["K", "3f", 0.3198, 0, 0], ["K", "3g", 0.6536, 0, 0.5], ["Te", "2e", 0, 0, 0.284], ["Te", "4h", "1/3", "2/3", 0.2172]], "relaxed_in": "r²SCAN+rVV10", "starting_structure": "a calculated one from the Materials Project"}, "values": {"band_gap_eV": 0.96, "gap_type": "indirect", "valence_top_at": "Γ", "conduction_bottom_at": "A", "least_direct_gap_eV": 1.7, "least_direct_gap_at": "A", "band_gap_with_spin_orbit_eV": 0.71, "least_direct_gap_with_spin_orbit_eV": 1.49}, "ground_state": {"method": "r²SCAN+rVV10", "program": "dft", "energy_above_hull_meV_per_atom": 22, "band_gap_eV": 0.48, "band_gap_with_spin_orbit_eV": 0.26, "magnetic_order": "none"}, "notes_on_the_results": {"notes": ["The remaining notes are on the crystal's structure and ground state.", "The crystal lies 22 meV per atom above another structure of this formula, one built by analogy with a form of RbTe, in space group Pbam."]}, "run_times": {"this_property": ["HSE06 single point with band energies, 2 runs (12 atoms): 19 s (12 k-points, bands at 1 k-point) and 52 s (45 k-points, bands at 4 k-points) on 16 vCPUs (AMD EPYC).", "HSE06+SOC single point with band energies (12 atoms, 12 k-points, bands at 1 k-point): 44 s on 32 vCPUs (AMD EPYC).", "Together these used 42 vCPU-minutes."]}}